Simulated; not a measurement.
{"formula": "CaSnO3", "space_group": "Pnma", "property": "the elastic constants, and the bulk, shear and Young's moduli", "method": {"name": "small strains, starting from the crystal as relaxed in optB86b-vdW", "program": "VASP 6.6.1", "run_in": "optB86b-vdW", "as_run": ["VASP strained the relaxed crystal, in optB86b-vdW."], "in_general": "The cell is strained slightly along each independent direction, its atoms are relaxed, and the elastic constants are read from the stresses, in the ground state's own method and magnetic order. The moduli are Hill's means for a dense polycrystal at 0 K. They say how a perfect crystal gives at first, and nothing of when it yields or breaks. Our DFT code, VASP or ABINIT gives the forces and stresses, and our own scripts fit the constants to them. Outside our DFT code they also relax the atoms, and they correct VASP's stress for its cutoff."}, "notes": ["VASP strained the relaxed crystal, in optB86b-vdW."], "values": {"bulk_modulus_in_GPa": 152, "shear_modulus_in_GPa": 81, "Young's_modulus_in_GPa": 206}, "structure": {"cell": {"a": 5.714, "b": 7.92, "c": 5.526}, "sites": [["Ca", "4c", 0.0558, 0.25, 0.4848], ["Sn", "4a", 0, 0, 0], ["O", "4c", 0.4572, 0.25, 0.6091], ["O", "8d", 0.1997, 0.557, 0.6956]], "relaxed_in": "optB86b-vdW", "starting_structure": "a measured one from the Crystallography Open Database"}, "notes_on_the_results": {"notes": ["Elastic constants in GPa (atoms relaxed under strains of about 1%, x along a and y in the plane of a and b): C₁₁ = 281, C₁₂ = 94.2, C₁₃ = 112, C₂₂ = 258, C₂₃ = 92.2, C₃₃ = 241, C₄₄ = 71.3, C₅₅ = 82.6, C₆₆ = 90.7.", "A polycrystal, by Hill's mean: bulk modulus 152 GPa, shear modulus 80.6 GPa, Young's modulus 206 GPa, Poisson's ratio 0.28."]}, "run_times": {"this_calculation": ["The learned potential PET-OMat, finite-difference Hessian to precondition DFT's relaxation, 7 runs (20 atoms): 8 to 9 s each on 4 vCPUs (Intel Xeon), summing to 58 s.", "VASP, optB86b-vdW relaxation in a fixed cell for the elastic constants, 7 runs (20 atoms, 72 k-points): from 2.8 min (2 steps) to 5.7 min (3 steps) on 32 vCPUs, summing to 29 min.", "Together these used 16 vCPU-hours."]}}